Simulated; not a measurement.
{"series": "Exchange of hydroxide, oxide or water for H₃PO₄, to give Ta(V) with 2 × phosphate, at a net charge of q", "what_changes": "the net charge q, by protons", "about": "These values are gathered from the members' own records, and the series may have further members that aren't given here. A pair of members is compared in the methods that have both. The methods disagree on it if two put it in opposite orders, each by more than any stated margin, and it's otherwise too close to tell if one is within that margin. Signs are counted likewise. A percentage is null where the mean size is within the margin. Agreement between methods doesn't show that they're right.", "quantities": [{"quantity": "log₁₀ K of exchange, with 12 outer waters", "methods_and_checks": ["Single points in def2-TZVPD and SMD water, with any CCSD(T) in a local approximation (DLPNO) and near its basis limit, on B3LYP-D4's structures and vibrations of the lowest forms that a learned potential proposed, at 25 °C. Any CCSD(T) has ωB97M-V's outer waters. All methods share their arrangements, which scatter by about 6 kJ/mol a solute, so small differences between members may be chance. We found too few measured constants of this sort to check it. As a rough guide, this is the check of our binding constants. Against 553 binding constants that were measured, or follow from measured constants, ωB97M-V's values with 12 outer waters were 2.5 powers of ten off on average (50% of their mean size), with a mean error of +1.8.", {"for": ["q = −1"], "about": "The local approximation can err more for a metal's oxo ions than for other species. On seven such reactions it was within 0.04 eV of canonical CCSD(T) for four, and off by 1.0, 2.2 and 2.3 powers of ten for the rest, the last being for HMnO₄'s pKa with no outer waters, which it puts at −2.0 against the canonical −4.3 (about 50% off)."}], "members": [{"member": "q = 0", "note": "[Ta(HPO₄)(OH)₃(H₂O)₂] + H₃PO₄ ⇌ [Ta(H₂PO₄)₂(OH)₃(H₂O)] + H₂O.", "ωB97M-V": -1.2, "PBE0-D3(BJ)": -1.6, "r²SCAN-D4": -3.2}, {"member": "q = −1", "note": "[Ta(HPO₄)(OH)₄(H₂O)]⁻ + H₃PO₄ ⇌ [Ta(HPO₄)(H₂PO₄)(OH)₃]⁻ + 2 H₂O.", "ωB97M-V": 4.7, "PBE0-D3(BJ)": 4.6, "r²SCAN-D4": 3.7, "CCSD(T)": 5.7}], "agreement": {"margin": 0.5, "all methods": {"on_each_member's_sign": {"agree": 2, "disagree": 0}, "on_each_pair's_order": {"agree": 1, "disagree": 0}}, "PBE0-D3(BJ) against ωB97M-V": {"on_each_member's_sign": {"agree": 2, "disagree": 0}, "on_each_pair's_order": {"agree": 1, "disagree": 0}, "mean_difference": -0.25, "mean_absolute_difference_as_percent_of_the_mean_size": 8.5, "mean_absolute_difference_in_changes_between_members_as_percent_of_their_mean_size": 5.1}, "r²SCAN-D4 against ωB97M-V": {"on_each_member's_sign": {"agree": 2, "disagree": 0}, "on_each_pair's_order": {"agree": 1, "disagree": 0}, "mean_difference": -1.5, "mean_absolute_difference_as_percent_of_the_mean_size": 50.8, "mean_absolute_difference_in_changes_between_members_as_percent_of_their_mean_size": 16.9}}}, {"quantity": "log₁₀ K of exchange, with no outer waters", "methods_and_checks": ["Single points in def2-TZVPD and SMD water, with any CCSD(T) in a local approximation (DLPNO) and near its basis limit, on B3LYP-D4's structures and vibrations of the lowest forms that a learned potential proposed, at 25 °C. Each species' form was chosen by ωB97M-V, allowing for outer waters, and so needn't be its lowest without them, or in another method. We found too few measured constants of this sort to check it. As a rough guide, this is the check of our binding constants. Against 553 binding constants that were measured, or follow from measured constants, ωB97M-V's values with no outer waters were 9.3 powers of ten off on average (185% of their mean size), with a mean error of +9.3.", {"for": ["q = −1"], "about": "The local approximation can err more for a metal's oxo ions than for other species. On seven such reactions it was within 0.04 eV of canonical CCSD(T) for four, and off by 1.0, 2.2 and 2.3 powers of ten for the rest, the last being for HMnO₄'s pKa with no outer waters, which it puts at −2.0 against the canonical −4.3 (about 50% off)."}], "members": [{"member": "q = 0", "note": "[Ta(HPO₄)(OH)₃(H₂O)₂] + H₃PO₄ ⇌ [Ta(H₂PO₄)₂(OH)₃(H₂O)] + H₂O.", "ωB97M-V": 8.5, "PBE0-D3(BJ)": 9.1, "r²SCAN-D4": 8.2, "LC-ωPBE-D3(BJ)": 9.4}, {"member": "q = −1", "note": "[Ta(HPO₄)(OH)₄(H₂O)]⁻ + H₃PO₄ ⇌ [Ta(HPO₄)(H₂PO₄)(OH)₃]⁻ + 2 H₂O.", "ωB97M-V": 8.6, "PBE0-D3(BJ)": 8.6, "r²SCAN-D4": 7.5, "LC-ωPBE-D3(BJ)": 9.5, "CCSD(T)": 9.6}], "agreement": {"margin": 0.5, "all methods": {"on_each_member's_sign": {"agree": 2, "disagree": 0}, "on_each_pair's_order": {"agree": 0, "disagree": 0, "too_close_to_tell": 1}}, "PBE0-D3(BJ) against ωB97M-V": {"on_each_member's_sign": {"agree": 2, "disagree": 0}, "on_each_pair's_order": {"agree": 0, "disagree": 0, "too_close_to_tell": 1}, "mean_difference": 0.3, "mean_absolute_difference_as_percent_of_the_mean_size": 3.5, "mean_absolute_difference_in_changes_between_members_as_percent_of_their_mean_size": null}, "r²SCAN-D4 against ωB97M-V": {"on_each_member's_sign": {"agree": 2, "disagree": 0}, "on_each_pair's_order": {"agree": 0, "disagree": 0, "too_close_to_tell": 1}, "mean_difference": -0.7, "mean_absolute_difference_as_percent_of_the_mean_size": 8.2, "mean_absolute_difference_in_changes_between_members_as_percent_of_their_mean_size": null}, "LC-ωPBE-D3(BJ) against ωB97M-V": {"on_each_member's_sign": {"agree": 2, "disagree": 0}, "on_each_pair's_order": {"agree": 0, "disagree": 0, "too_close_to_tell": 1}, "mean_difference": 0.9, "mean_absolute_difference_as_percent_of_the_mean_size": 10.5, "mean_absolute_difference_in_changes_between_members_as_percent_of_their_mean_size": null}}}, {"quantity": "the product's shortest bond from the centre to that ligand, in Å", "methods_and_checks": ["B3LYP-D4 in C-PCM water, with no outer waters. Each species' form was chosen by ωB97M-V, allowing for outer waters, and so needn't be its lowest without them, or in another method."], "members": [{"member": "q = 0", "note": "In [Ta(H₂PO₄)₂(OH)₃(H₂O)].", "B3LYP-D4": 2.033}, {"member": "q = −1", "note": "In [Ta(HPO₄)(H₂PO₄)(OH)₃]⁻.", "B3LYP-D4": 2.096}]}]}